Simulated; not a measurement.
{"material": "amorphous SiO₂/largely crystalline HfO₂ with an oxide layer of 50% Ge and 50% Rb, at 3.6×10¹⁴ cations/cm²", "family": "thinner and thicker dipole layers between amorphous silica and largely crystalline hafnia", "design": {"dopant": "Rb", "codopant": "Ge", "share": 50, "cations": 4}, "added_cations_1e14_per_cm2": {"Ge": 1.81, "Rb": 1.81}, "method": "Learned potentials made this structure. NEP89 quenched the two films, and PET-MAD relaxed them, and then, with every mass set to 25 u, melted the middle of the stack at 5000 K, held it at 3200 K for 4.5 ps, cooled it to 1400 K in 9 ps and then to 100 K, and relaxed it. r²SCAN at 500 eV (PAW, Γ point, dipole correction) then relaxed it for up to 12 steps, towards 0.12 eV/Å. Atoms tagged 0 stayed where the potentials put them, and those tagged 2 moved as one body. The undoped stacks' and crystalline oxides' values were calculated beforehand in the DFT code, with the same PAW files. A threshold shift is the vacuum step of a blank, which is the same stack with a layer of HfO₂, less this stack's. The blank's layer has as many cations as this one. What HSE06 adds to the blank is taken from a blank with eight. No cell was tested for whether bonds still join the silica to the hafnia.", "check_against_measurements": "At this dose the method failed its check. With La, Al and Y, mean shifts from the blank were 0.165 V off, where predicting no shift gives 0.166, though the three came out in the measured order. From the stack with no layer, which wasn't the check's zero, they were 0.05 V off. The measured values were interpolated or scaled from other doses, and the other elements and quantities are unchecked at this one. No measured shift was compared for Ge. No measured shift was compared for Rb.", "limits": "There is no silicon channel, gate metal or fixed charge, and the layer was put at the interface by hand. The potentials have no explicit long-range electrostatics. PET-MAD's energies favour large dipoles more than r²SCAN's do, so it probably exaggerates differences between layers. The slab's free faces can set its gap. The melt's height is fixed by an assumed volume for each oxide, which the added thickness mostly repeats.", "note": "This is one small glass. Its step scatters from glass to glass by 0.6 to 1.2 V, depending on the layer, so only the mean of many is a prediction. A state's shares are as the DFT code divides it among the atoms, and another division would give other shares.", "zero_of_the_shifts": "The blank only adds HfO₂ to HfO₂, which should shift nothing, yet its vacuum step lies 0.21 ± 0.05 V from that of the stack with no layer, for an unknown cause. So the zero of these shifts is unsure by about that much, and those from the blank were mostly more negative than the measured ones.", "threshold_shift_of_all_cells_V": {"mean": -0.811, "standard_error": 0.086, "cells": 125, "mean_from_the_stack_with_no_layer": -0.596}, "r2SCAN": {"vacuum_step_hafnia_less_silica_eV": -0.206, "slab_gap_eV": 3.782, "highest_filled_state_shares": {"O": 0.95, "Si": 0.0, "Hf": 0.05, "Ge": 0.0, "Rb": 0.0}, "lowest_empty_state_shares": {"O": 0.64, "Si": 0.2, "Hf": 0.05, "Ge": 0.08, "Rb": 0.01}, "threshold_shift_V": -1.75, "largest_force_left_eV_per_angstrom": 0.085, "dopants": {"Ge": {"effective_coordination_number": 3.99, "oxygen_bond_angstrom": 1.739, "share_of_its_oxygens_on_Si": 0.5, "share_of_its_oxygens_on_Hf": 0.5}, "Rb": {"effective_coordination_number": 7.46, "oxygen_bond_angstrom": 2.965, "share_of_its_oxygens_on_Si": 0.56, "share_of_its_oxygens_on_Hf": 0.69}}, "Si_O_Si_bridges": 42, "oxygens_on_one_Si": 12, "O_O_bonds": 0}, "structure_from_the_learned_potentials": {"cell_angstrom": [10.5, 10.5, 28.0], "elements": "O O O O O Si O Si O O O O Si O Si O Si O Si O O O O Si O Si Si Si O Si O O O Si O Si Si O Si Si O O Si O O Si O Si O O O O O O O Si Si O O O O Si O O O O O O Si O O Si O O O O Hf O Hf Hf Hf Hf O O O O O O O Hf O O O O O O Hf O Hf Hf O O O O O O Hf O O O O Hf O Hf O O O Hf O Hf O O O O Hf O O O O O Hf Hf Hf O O Hf Hf O O Hf O Hf Hf Hf Ge Rb O O O Ge Rb O O", "tags": "111010001010100110011111111010010001111111010010001100111010000001000010112111222221212221211121221211112122112121212222221122122212111112112112111111111", "positions_angstrom": [[4.416, 1.777, 10.398], [2.463, 7.69, 9.958], [5.099, 6.675, 14.332], [7.817, 4.798, 8.112], [9.8, 4.335, 12.119], [1.522, 1.25, 6.361], [5.402, 3.393, 7.855], [4.64, 0.647, 6.492], [5.839, 5.882, 12.047], [2.52, 8.545, 5.541], [4.61, 4.83, 9.844], [1.077, 5.396, 6.842], [4.394, 0.409, 9.533], [9.558, 6.74, 8.073], [8.636, 4.002, 6.955], [9.445, 0.943, 9.354], [2.303, 7.266, 11.503], [3.071, 0.876, 6.247], [10.462, 2.067, 8.714], [3.736, 7.281, 12.173], [1.466, 8.313, 12.379], [7.298, 5.924, 10.08], [6.261, 3.483, 11.272], [10.351, 5.708, 11.432], [9.549, 1.635, 11.914], [10.375, 8.524, 12.419], [5.181, 7.142, 12.8], [1.106, 8.886, 6.258], [4.145, 2.764, 12.894], [4.436, 5.568, 5.86], [0.708, 10.421, 5.798], [0.51, 2.807, 10.134], [4.964, 9.688, 5.858], [10.241, 6.297, 6.653], [1.336, 2.779, 5.755], [5.13, 6.404, 15.92], [1.131, 3.815, 14.411], [7.791, 10.232, 11.047], [5.17, 2.322, 11.752], [9.238, 0.388, 10.871], [1.82, 7.871, 15.253], [9.864, 5.395, 9.946], [2.011, 4.146, 6.388], [10.196, 9.655, 11.267], [1.316, 8.785, 7.885], [4.153, 4.334, 8.339], [9.681, 7.06, 12.038], [5.995, 3.208, 6.33], [0.04, 7.7, 5.875], [4.352, 5.691, 7.48], [1.467, 5.859, 11.498], [6.636, 6.421, 16.397], [7.597, 3.036, 6.225], [9.241, 5.176, 5.986], [2.917, 10.262, 9.39], [0.064, 2.917, 11.727], [6.028, 5.024, 10.689], [9.753, 3.099, 7.696], [9.854, 8.928, 13.879], [5.626, 4.54, 5.466], [3.855, 8.33, 7.78], [4.02, 8.399, 6.15], [4.667, 7.1, 5.414], [5.421, 1.825, 5.726], [1.115, 1.322, 7.906], [5.214, 9.739, 10.313], [2.792, 3.655, 7.741], [5.012, 0.698, 8.076], [2.661, 8.774, 8.802], [3.067, 4.83, 5.346], [1.178, 3.0, 12.916], [8.626, 5.834, 9.041], [2.952, 2.955, 18.642], [1.245, 4.499, 17.201], [2.339, 1.993, 22.653], [2.054, 2.695, 15.26], [4.03, 1.027, 18.528], [3.573, 10.331, 14.488], [7.588, 8.391, 22.226], [2.337, 5.805, 21.131], [0.588, 8.392, 22.229], [0.589, 3.141, 22.228], [7.589, 6.918, 20.838], [5.617, 2.283, 15.316], [0.588, 9.643, 20.644], [1.055, 7.72, 17.602], [0.589, 1.67, 20.838], [5.839, 7.246, 22.652], [0.589, 4.392, 20.646], [2.154, 6.201, 16.554], [9.336, 9.685, 22.599], [7.34, 0.857, 16.977], [3.032, 6.162, 18.614], [3.301, 1.145, 16.663], [9.337, 1.993, 22.652], [9.022, 5.476, 18.608], [4.089, 8.391, 22.229], [7.587, 1.668, 20.838], [3.861, 1.77, 14.647], [5.838, 5.804, 21.13], [8.715, 8.968, 16.742], [10.173, 2.467, 17.559], [5.629, 5.904, 19.012], [4.22, 5.102, 16.429], [2.338, 7.244, 22.654], [9.179, 8.266, 19.006], [5.837, 0.555, 21.128], [9.338, 7.244, 22.654], [0.889, 10.071, 16.567], [6.438, 8.278, 18.37], [4.086, 4.391, 20.647], [0.318, 9.406, 18.6], [7.588, 9.642, 20.642], [4.529, 7.796, 18.738], [4.086, 9.641, 20.645], [5.854, 0.381, 19.083], [2.336, 9.686, 22.602], [2.337, 0.556, 21.129], [0.588, 6.919, 20.839], [9.338, 0.556, 21.127], [5.838, 1.995, 22.653], [5.837, 4.436, 22.604], [4.094, 7.53, 16.587], [9.507, 6.444, 16.173], [7.588, 3.14, 22.229], [4.088, 1.669, 20.839], [7.757, 3.664, 16.536], [4.088, 6.917, 20.842], [7.586, 4.392, 20.645], [2.335, 4.436, 22.605], [10.315, 8.251, 15.737], [9.338, 5.805, 21.129], [7.656, 9.989, 18.435], [1.809, 5.254, 14.672], [10.132, 3.782, 15.01], [1.576, 2.398, 17.325], [4.297, 4.486, 18.468], [9.338, 4.434, 22.602], [2.053, 0.552, 18.989], [8.13, 7.028, 17.753], [5.838, 9.686, 22.602], [9.617, 4.3, 17.038], [2.813, 9.456, 16.096], [4.088, 3.14, 22.23], [6.601, 2.405, 16.77], [9.135, 1.091, 14.888], [3.792, 9.492, 17.926], [6.079, 8.513, 12.677], [5.895, 0.996, 12.46], [6.224, 9.95, 11.7], [7.785, 5.053, 14.032], [5.391, 2.776, 18.015], [9.409, 0.328, 19.0]]}, "structure_after_r2SCAN": {"cell_angstrom": [10.5, 10.5, 28.0], "elements": "O O O O O Si O Si O O O O Si O Si O Si O Si O O O O Si O Si Si Si O Si O O O Si O Si Si O Si Si O O Si O O Si O Si O O O O O O O Si Si O O O O Si O O O O O O Si O O Si O O O O Hf O Hf Hf Hf Hf O O O O O O O Hf O O O O O O Hf O Hf Hf O O O O O O Hf O O O O Hf O Hf O O O Hf O Hf O O O O Hf O O O O O Hf Hf Hf O O Hf Hf O O Hf O Hf Hf Hf Ge Rb O O O Ge Rb O O", "tags": "111010001010100110011111111010010001111111010010001100111010000001000010112111222221212221211121221211112122112121212222221122122212111112112112111111111", "positions_angstrom": [[4.429, 1.762, 10.394], [2.516, 7.646, 9.914], [5.257, 6.635, 14.285], [7.817, 4.798, 8.112], [9.93, 4.29, 12.098], [1.522, 1.25, 6.361], [5.402, 3.393, 7.855], [4.64, 0.647, 6.492], [5.93, 5.799, 12.038], [2.52, 8.545, 5.541], [4.622, 4.831, 9.837], [1.077, 5.396, 6.842], [4.415, 0.394, 9.538], [9.558, 6.74, 8.073], [8.636, 4.002, 6.955], [9.459, 0.937, 9.358], [2.402, 7.191, 11.455], [3.071, 0.876, 6.247], [10.462, 2.067, 8.714], [3.844, 7.193, 12.102], [1.575, 8.254, 12.314], [7.297, 5.966, 10.042], [6.335, 3.442, 11.159], [10.434, 5.654, 11.372], [9.66, 1.605, 11.913], [10.485, 8.47, 12.361], [5.283, 7.083, 12.757], [1.106, 8.886, 6.258], [4.273, 2.796, 12.884], [4.436, 5.568, 5.86], [0.708, 10.421, 5.798], [0.566, 2.793, 10.097], [4.964, 9.688, 5.858], [10.241, 6.297, 6.653], [1.336, 2.779, 5.755], [5.416, 6.303, 15.851], [1.419, 3.7, 14.334], [7.866, 10.216, 11.084], [5.234, 2.32, 11.71], [9.31, 0.366, 10.879], [2.114, 7.744, 15.179], [9.856, 5.32, 9.918], [2.011, 4.146, 6.388], [10.279, 9.626, 11.236], [1.316, 8.785, 7.885], [4.153, 4.334, 8.339], [9.779, 7.03, 11.936], [5.995, 3.208, 6.33], [0.04, 7.7, 5.875], [4.352, 5.691, 7.48], [1.55, 5.795, 11.41], [6.94, 6.331, 16.262], [7.597, 3.036, 6.225], [9.241, 5.176, 5.986], [2.934, 10.248, 9.41], [0.187, 2.876, 11.706], [6.067, 4.999, 10.65], [9.753, 3.099, 7.696], [10.027, 8.821, 13.848], [5.626, 4.54, 5.466], [3.855, 8.33, 7.78], [4.02, 8.399, 6.15], [4.667, 7.1, 5.414], [5.421, 1.825, 5.726], [1.115, 1.322, 7.906], [5.289, 9.735, 10.265], [2.792, 3.655, 7.741], [5.012, 0.698, 8.076], [2.661, 8.774, 8.802], [3.067, 4.83, 5.346], [1.369, 2.935, 12.811], [8.626, 5.834, 9.041], [3.324, 2.84, 18.539], [1.565, 4.358, 17.125], [2.72, 1.86, 22.547], [2.295, 2.523, 15.152], [4.402, 0.915, 18.424], [3.84, 10.21, 14.381], [7.97, 8.258, 22.12], [2.718, 5.672, 21.025], [0.97, 8.259, 22.123], [0.97, 3.008, 22.122], [7.97, 6.785, 20.732], [5.929, 2.17, 15.197], [0.969, 9.51, 20.538], [1.398, 7.572, 17.535], [0.97, 1.537, 20.732], [6.221, 7.113, 22.546], [0.97, 4.26, 20.54], [2.464, 6.063, 16.495], [9.718, 9.552, 22.493], [7.666, 0.717, 16.832], [3.378, 6.009, 18.554], [3.631, 1.037, 16.556], [9.719, 1.86, 22.546], [9.35, 5.339, 18.523], [4.47, 8.258, 22.123], [7.969, 1.535, 20.732], [4.15, 1.644, 14.579], [6.219, 5.672, 21.024], [8.996, 8.824, 16.651], [10.506, 2.33, 17.446], [6.006, 5.79, 18.892], [4.545, 4.98, 16.346], [2.719, 7.111, 22.548], [9.526, 8.122, 18.884], [6.218, 0.422, 21.022], [9.719, 7.111, 22.548], [1.211, 9.921, 16.486], [6.764, 8.167, 18.301], [4.467, 4.258, 20.541], [0.671, 9.263, 18.522], [7.969, 9.509, 20.536], [4.868, 7.695, 18.67], [4.468, 9.508, 20.539], [6.222, 0.269, 18.975], [2.717, 9.553, 22.496], [2.719, 0.423, 21.023], [0.97, 6.786, 20.733], [9.72, 0.423, 21.021], [6.219, 1.862, 22.547], [6.219, 4.304, 22.498], [4.397, 7.412, 16.553], [9.829, 6.307, 16.114], [7.969, 3.007, 22.123], [4.47, 1.536, 20.733], [8.081, 3.536, 16.442], [4.469, 6.784, 20.736], [7.967, 4.259, 20.539], [2.716, 4.303, 22.499], [10.6, 8.106, 15.667], [9.72, 5.672, 21.023], [8.003, 9.871, 18.322], [2.139, 5.113, 14.604], [10.417, 3.702, 14.921], [1.914, 2.263, 17.268], [4.662, 4.362, 18.384], [9.719, 4.301, 22.496], [2.408, 0.449, 18.877], [8.424, 6.88, 17.697], [6.22, 9.553, 22.496], [9.943, 4.168, 16.955], [3.13, 9.322, 16.012], [4.47, 3.007, 22.124], [6.933, 2.268, 16.643], [9.592, 0.966, 14.909], [4.146, 9.396, 17.825], [6.154, 8.464, 12.603], [5.934, 0.978, 12.418], [6.277, 9.926, 11.672], [7.9, 4.798, 13.978], [5.749, 2.647, 17.904], [9.768, 0.185, 18.881]]}, "run_times": ["melt and quench of 2 cells with the learned potential PET-MAD, 64 runs (153 atoms): 1,929 to 5,661 s each on 4 vCPUs (AMD EPYC, Intel Xeon).", "r²SCAN relaxation, 128 runs (153 atoms): 96 to 841 s each on 16 vCPUs (AMD EPYC, Intel Xeon).", "HSE06 single point, 4 runs (153 atoms): 446 to 728 s each on 16 vCPUs (AMD EPYC, Intel Xeon)."]}